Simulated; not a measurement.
{"title": "A matched pair for the selective deposition of Ru: Ru(tmm)(CO)₃, with no inhibitor, on Ru(0001) and on Si₂N₂O", "precursor": "Ru(tmm)(CO)₃ [tricarbonyl(trimethylenemethane)ruthenium]", "co-reactant": "H₂ [hydrogen]", "series": ["Selective deposition: each precursor, with no inhibitor, on two surfaces. The first is bare Ru(0001), and the second is amorphous Si₂N₂O with 1.7 NH₂, 3.4 OH and 3.4 NH per nm²", "Selective deposition: Ru(tmm)(CO)₃ [tricarbonyl(trimethylenemethane)ruthenium], with no inhibitor, on two surfaces. The first is bare Ru(0001), and the second is each member in turn"], "method": "Plane-wave PAW DFT, on periodic slabs. Learned potentials quenched any glass and proposed the poses and paths, and r²SCAN+rVV10 refined the lowest, so it gives the structures, bond lengths and charges. The other functionals' energies are single points on those structures, with hybrids only where the slab has a gap. A lower pose or path may exist, and only a few sorts of first reaction were searched.", "known_errors": "Such calculations failed our test of whether they predict a measured selectivity. A kinetic rule, which we fixed beforehand, turned their energies into a call of growth on one surface, on the other, or with no selectivity. It was right for 22 of 50 published cases (44%), where always saying “no selectivity” is right for 25. Of the 25 selective cases it got 6 and had 3 backwards, and it called 9 of the other 25 selective. Where all the functionals agreed it was right for 19 of 38. On 24 further cases it got 11, as does that same guess. This tests the slabs, the energies and that rule together, and says nothing of any one energy's accuracy. The simpler comparisons of rates that are given here weren't tested themselves, and neither they nor the methods' agreement should be read as a forecast of whether or where a film grows. Each surface is one small, ideal patch, which is taken to stay as it is. A rate is that of the most reactive site that was found, however scarce, so a face with few such sites can seem as reactive as one with many. Steps, grain boundaries, dirt, later reactions, the precursor's decomposition in the gas and the growth of nuclei are left out, so a ratio of first steps' rates isn't a film's selectivity. This method's transition states missed our check against measurements: r²SCAN+rVV10 put 18 of 19, mostly of small molecules on silicon and metals, lower against the gas than experiments do, and was off by 0.38 eV on average (76% of their mean size, or 3.7 decades in a rate at 250 °C), and rev-vdW-DF2 by 0.30 eV (59%). A second check judged r²SCAN+rVV10's mean errors by pass marks that we fixed beforehand. Its measurements are mostly of small molecules, and its desorptions mostly of weakly bound ones, near 200 K. The 55 free-energy barriers to desorption from metals were 22% off, mostly too high, which passes, but is no better than guessing one value for all (rev-vdW-DF2 was 30% off, mostly too low, and misses). Without Au and Ag r²SCAN+rVV10's error is 32%, which would miss. The 31 on bare oxides and graphite were 18% off, which passes (rev-vdW-DF2 was 29% off, and misses). The 20 prefactors of desorption were 1.5 decades off, mostly too high, which only just passes, but is no better than guessing one value for all. The 16 free-energy barriers to a first reaction on metals were 26% off, mostly too low, which misses (rev-vdW-DF2 was 26% off, mostly too low, and misses). The 14 free-energy barriers to a layer's decomposition on metals were 51% off, mostly too high, which misses, and is no better than guessing one value for all (rev-vdW-DF2 was 50% off, and misses). The worst was four times too high, in a perfect layer that left its fragments no free site, and 3 more layers gave no value. The 10 chances that a precursor reacts at a collision were 4.2 decades off, too high in 8, which misses, and is no better than guessing one value for all (rev-vdW-DF2 was 4.0 decades off, too high in 8, and misses). About half of those references are our estimates from the dose that saturates a face, whereas the calculation is for its best site. The 12 chances that H₂ or CH₄ reacts at a collision with a metal were 1.6 decades off, too high in 12, which passes (rev-vdW-DF2 was 1.0 decades off, too high in 10, and passes). The 43 full layers' densities were 27% off, which misses. On metals the outcome was right for 42 of 43 molecules that react on heating, and 18 of 27 that leave whole, which misses. Another 5 of its slowest cases hadn't ended. No rate was checked for a precursor of Mo, Ru or Hf, on a native oxide, or for any precursor on a layer. The Si₂N₂O slab isn't in its lowest form. The values here count from the slab as it was prepared, unless they say otherwise.", "definitions": "Energies are electronic ones, in eV, with no zero-point term. A binding energy, a top and a reaction energy count from the surface and the molecule apart, and are negative where they lie lower. A reaction's top is its highest saddle, or what stands in for one, and its products may lie higher still. Its barrier is that top above the whole molecule's bound state, as it's given. No barrier was searched between that state and the gas or a path's start, so the desorption barrier is taken as the binding's size. A reaction's values are those of the site where its path was followed, and its product may lie lower at another. A table of the fastest reaction's rates takes each method's own fastest at each temperature. A star marks what is bound to the surface, and ·H a molecule or ligand that has taken up a hydrogen.", "rates": {"about": "Rates are by transition-state theory, from each named method's energies on r²SCAN+rVV10's structures, with a value for each temperature. The spread is the range of the methods' logarithms. rev-vdW-DF2 and optB88-vdW are close kin, so their agreement shows little. Gases are ideal, with their translation, rigid rotation, symmetry number and spin. Calculated vibrations are r²SCAN+rVV10's harmonic ones, of the whole molecule and of the surface's light atoms that it engages. A small imaginary one counts as real, and any under 50 cm⁻¹ is raised to that. Estimated vibrations come from a rule of ours, which turns a gas's rigid motions into soft vibrations and is fitted to calculated ones, so their prefactors are only typical ones. On 919 calculated states, most of them outside that fit, it misses the free energy's thermal part by 12% on average (about 13-fold in a rate at 280 °C), and by far more with bulky ligands, so it's shifted to match a like calculated state where there is one. Every site is taken to cover 0.2 nm², to match the calculated one, to ignore its neighbours and to trap each molecule that strikes it while it's empty. Desorption follows from that by detailed balance. “At once” marks a constant over kT/h, about 10¹³ s⁻¹, where this theory fails and no spread is given. A reaction's rate is how fast an unreacted site is converted for good, if that were its only reaction. A product can fall back until its by-product leaves, or until a further step uses it up, which is assumed to take a second. Only the time that a site spends unreacted is counted, so a rate can exceed that step's. An H atom that splits off an arriving molecule on a metal is assumed not to return. The rate includes the wait for a molecule, so it can't exceed the collisions, and methods that all reach that limit may still differ on the barrier. Tunnelling, other conformers and a weakly bound molecule's free gliding are left out, so the spread isn't the whole error. These are single steps on an ideal face, and not rates of growth.", "celsius": [150, 250, 350], "pressures_Pa": {"precursor": 10, "co-reactant": 100}}, "surfaces": {"Ru(0001)": {"is": "bare Ru(0001)", "work_function_eV": {"r²SCAN+rVV10": 5.15}}, "Si₂N₂O": {"is": "amorphous Si₂N₂O with 1.7 NH₂, 3.4 OH and 3.4 NH per nm²", "note": "This is one patch of 1.2 nm² of one glass, whose sites differ from each other and from other patches'. Its top has tetrahedra that share an edge, which may be unusually reactive.", "slab's_band_edges_from_the_vacuum_eV": {"r²SCAN+rVV10": {"highest_filled": -5.58, "lowest_empty": -1.13}, "HSE06-D3(BJ)": {"highest_filled": -6.24, "lowest_empty": -1.03}}}}, "precursor_on_the_clean_surfaces": {"Ru(0001)": {"cell": "1.01 nm², 64 atoms before the gas, 3×3 k-points and 540 eV", "doubts": ["Some of these results are doubtful; see the notes after them."], "whole_molecule": {"held_by": "10 bonds between its C and the face's Ru, 3 bonds between its Ru and the face's Ru and 1 bond between its O and the face's Ru", "shortest_distances_Å": {"its C to the face's Ru": 2.0, "its Ru to the face's Ru": 2.66, "its O to the face's Ru": 2.19}, "its_most_stretched_bond": "Ru–C, by 61%", "bader_charge_of_the_bound_molecule_e": -1.39, "binding_energy_eV": {"r²SCAN+rVV10": -4.17, "rev-vdW-DF2": -3.54, "optB88-vdW": -3.2, "spread": "0.97 eV (23%)"}, "vibrations": "calculated", "desorption": {"log10_prefactor_per_second_at_250_C": 18.9, "log10_rate_constant_per_second": {"r²SCAN+rVV10": [-32.3, -22.5, -15.8], "rev-vdW-DF2": [-24.7, -16.3, -10.7], "optB88-vdW": [-20.7, -13.1, -8.0], "spread": [11.6, 9.4, 7.8]}}}, "fastest_reaction_by_r²SCAN+rVV10_at_250_C": {"equation": "Ru(tmm)(CO)₃ → C₇H₅O₃Ru* + H*, by C–H scission", "doubts": ["Its top is the highest structure on the lowest way through all that DFT's search calculated, and may be no true saddle.", "Some of these results are doubtful; see the notes after them."], "sort": "scission of one of its C–H bonds", "lengths_at_its_top_Å": {"C–H, parting": 1.57}, "bader_charge_of_the_gas's_atoms_at_its_end_e": -1.74, "barrier_eV": {"r²SCAN+rVV10": 0.26, "rev-vdW-DF2": 0.26, "optB88-vdW": 0.31, "spread": "0.05 eV (19%)"}, "top_eV": {"r²SCAN+rVV10": -3.91, "rev-vdW-DF2": -3.27, "optB88-vdW": -2.89, "spread": "1.02 eV (26%)"}, "vibrations": "calculated", "log10_prefactor_per_second_at_250_C": 13.1, "notes_on_the_results": {"doubts": ["An approximate top stands in for its transition state, so its rate is rough."]}}, "log10_rate_of_the_fastest_reaction_per_site_per_second": {"r²SCAN+rVV10": [4.2, 4.2, 4.1], "rev-vdW-DF2": [4.2, 4.2, 4.1], "optB88-vdW": [4.2, 4.2, 4.1], "spread": [0.0, 0.0, 0.0]}, "other_reactions": [{"equation": "Ru(tmm)(CO)₃ → Ru(tmm)(CO)₂* + CO*", "doubts": ["Some of these results are doubtful; see the notes after them."], "r²SCAN+rVV10": {"top_eV": -3.94}, "notes_on_the_results": {"doubts": ["At 250 °C its product mostly falls back.", "Its top has no imaginary vibration among the atoms that were moved, so it's very flat, or needs more of the face to move.", "Its reaction energy is that of a lower form of the product, to which no way was calculated."]}}], "notes_on_the_results": {"doubts": ["The bound molecule has a bond far longer than in the gas (Ru–C, by 61%), so it's only loosely called whole. Its binding, and the barriers that count from it, are those of a molecule that has already opened or partly come apart."]}}, "Si₂N₂O": {"cell": "1.18 nm², 115 atoms before the gas, 1×1 k-points and 540 eV", "whole_molecule": {"held_by": "no bond or hydrogen bond, going by distances", "shortest_distances_Å": {"its H to the face's N": 2.39}, "bader_charge_of_the_bound_molecule_e": 0.0, "binding_energy_eV": {"r²SCAN+rVV10": -0.73, "rev-vdW-DF2": -0.64, "optB88-vdW": -0.86, "HSE06-D3(BJ)": -0.79, "ωB97M-V": -0.78, "spread": "0.22 eV (30%)"}, "vibrations": "calculated", "desorption": {"log10_prefactor_per_second_at_250_C": 17.2, "log10_rate_constant_per_second": {"r²SCAN+rVV10": [9.8, 11.2, 12.2], "rev-vdW-DF2": [11.0, 12.2, 13.0], "optB88-vdW": [8.2, 10.0, 11.1], "HSE06-D3(BJ)": [9.1, 10.7, 11.7], "ωB97M-V": [9.3, 10.8, 11.8], "spread": [2.8, 2.2, 1.9]}}}, "fastest_reaction_by_r²SCAN+rVV10_at_250_C": {"equation": "O–H* + Ru(tmm)(CO)₃ → O–Ru(CO)₃(tmm·H)*", "doubts": ["Some of these results are doubtful; see the notes after them."], "sort": "addition of the face's O–H to its tmm ligand and its Ru", "lengths_at_its_top_Å": {"O–H, parting": 0.97, "H–C, forming": 2.19, "Ru–O, forming": 2.67}, "bader_charge_of_the_gas's_atoms_at_its_end_e": 0.63, "barrier_eV": {"r²SCAN+rVV10": 1.03, "rev-vdW-DF2": 1.04, "optB88-vdW": 0.98, "HSE06-D3(BJ)": 1.14, "ωB97M-V": 1.25, "spread": "0.27 eV (26%)"}, "top_eV": {"r²SCAN+rVV10": 0.3, "rev-vdW-DF2": 0.41, "optB88-vdW": 0.11, "HSE06-D3(BJ)": 0.35, "ωB97M-V": 0.48, "spread": "0.37 eV (123%)"}, "vibrations": "calculated", "log10_prefactor_per_second_at_250_C": 12.5, "notes_on_the_results": {"doubts": ["By r²SCAN+rVV10 at 250 °C its product mostly falls back, so its rate rests on the assumed further step, and would be higher if that is quicker.", "Its reaction energy is that of a lower form of the product, to which no way was calculated."]}}, "log10_rate_of_the_fastest_reaction_per_site_per_second": {"r²SCAN+rVV10": [-4.9, -5.6, -6.9], "rev-vdW-DF2": [-6.4, -7.6, -8.6], "optB88-vdW": [-2.8, -4.5, -6.0], "HSE06-D3(BJ)": [-5.5, -5.9, -7.1], "ωB97M-V": [-7.0, -5.9, -6.6], "spread": [4.2, 3.1, 2.6]}, "other_reactions": [{"equation": "N–H* + Ru(tmm)(CO)₃ → N–Ru(CO)₃(tmm·H)*", "r²SCAN+rVV10": {"top_eV": 0.73}, "notes_on_the_results": {"doubts": ["At 250 °C its product mostly falls back.", "A path with a saddle 0.33 eV lower was passed over, for its poorer product or its other stages."]}}, {"equation": "Ru(tmm)(CO)₃ → Ru(tmm)(CO)₂* + CO", "r²SCAN+rVV10": {"top_eV": 0.96, "reaction_energy_with_the_by_product_in_the_gas_eV": 0.8}}, {"equation": "Ru(tmm)(CO)₃ → RuC₇H₆O₃*, with new covalent bonds", "r²SCAN+rVV10": {"top_eV": 1.45}}]}}, "co_reactant_on_the_clean_surface": {"Ru(0001)": {"cell": "1.01 nm², 64 atoms before the gas, 3×3 k-points and 510 eV", "doubts": ["Some of these results are doubtful; see the notes after them."], "whole_molecule": {"held_by": "2 bonds between its H and the face's Ru", "shortest_distances_Å": {"its H to the face's Ru": 1.7}, "its_most_stretched_bond": "H–H, by 28%", "bader_charge_of_the_bound_molecule_e": -0.07, "binding_energy_eV": {"r²SCAN+rVV10": -0.68, "rev-vdW-DF2": -0.51, "optB88-vdW": -0.43, "spread": "0.25 eV (37%)"}, "vibrations": "calculated", "desorption": {"log10_prefactor_per_second_at_250_C": 14.7, "log10_rate_constant_per_second": {"r²SCAN+rVV10": [7.1, 8.5, 9.5], "rev-vdW-DF2": [9.1, 10.2, 10.9], "optB88-vdW": [10.1, 11.0, 11.6], "spread": [3.0, 2.5, 2.1]}}}, "fastest_reaction_by_r²SCAN+rVV10_at_250_C": {"equation": "H₂ → H* + H*", "doubts": ["Some of these results are doubtful; see the notes after them."], "sort": "scission of its H–H bond", "lengths_at_its_top_Å": {"H–H, parting": 1.17}, "bader_charge_of_the_gas's_atoms_at_its_end_e": -0.56, "barrier_eV": {"r²SCAN+rVV10": 0.02, "rev-vdW-DF2": 0.03, "optB88-vdW": 0.04, "spread": "0.02 eV"}, "top_eV": {"r²SCAN+rVV10": -0.66, "rev-vdW-DF2": -0.48, "optB88-vdW": -0.38, "spread": "0.28 eV (42%)"}, "reaction_energy_eV": {"r²SCAN+rVV10": -1.38, "rev-vdW-DF2": -1.17, "optB88-vdW": -1.04, "spread": "0.34 eV (25%)"}, "vibrations": "calculated", "notes_on_the_results": {"doubts": ["By r²SCAN+rVV10 at 250 °C its H could return within a second, so its rate holds only if that H is carried off."]}}, "log10_rate_of_the_fastest_reaction_per_site_per_second": {"r²SCAN+rVV10": [6.3, 6.2, 6.2], "rev-vdW-DF2": [6.3, 6.2, 6.2], "optB88-vdW": [6.3, 6.2, 6.2], "spread": [0.0, 0.0, 0.0]}, "notes_on_the_results": {"doubts": ["The bound molecule has a bond far longer than in the gas (H–H, by 28%), so it's only loosely called whole."]}}}, "comparison": {"about": "These are calculated steps on ideal slabs, and no forecast of whether or where a film grows, even where the methods agree. A rule that we built on such steps called 22 of 50 published cases of selective deposition rightly (44%), where always saying “no selectivity” gets 25. What follows comes from the same states as the rates above. The precursor's uptake is how often an empty site gains it for at least a second. Where the bound molecule stays that long, every collision is assumed to count, less any that a calculated saddle before that state turns back. Otherwise it's the collisions times the chance of its likeliest reaction that leaves its central atom there. It has a range where a product can fall back or carry that atom off, or where the whole molecule, if it ignored its neighbours, would fill most sites but leaves within a second, as the further step that uses that state up takes a second or no time. Where r²SCAN+rVV10 has a by-product leave within that second, its calculated exit is the further step, and gives no range.", "log10_of_the_precursor's_uptake_on_Ru(0001)_over_that_on_Si₂N₂O": {"r²SCAN+rVV10": [9.1, "8.3 to 9.8", "7.7 to 11.1"], "rev-vdW-DF2": [10.6, "9.3 to 11.8", "8.5 to 12.8"], "optB88-vdW": [7.0, "6.5 to 8.7", "6.2 to 10.1"], "spread": [3.6, 3.1, 2.7]}, "at_250_C": "By r²SCAN+rVV10, on Ru(0001) the precursor binds by 4.2 eV and stays, and is assumed to be taken up at every collision, which is an upper limit, as any barrier on its way in is left out. On Ru(0001) its bound state already has a bond far longer than in the gas, and so is partly reacted. On Si₂N₂O the precursor is taken up by reacting (O–H* + Ru(tmm)(CO)₃ → O–Ru(CO)₃(tmm·H)*), at about 10^-6 s⁻¹, or at about 10^-4 s⁻¹ if that product, which can fall back, is used up at once. Its calculated uptake is at least tenfold faster on Ru(0001) by all 3 methods."}}